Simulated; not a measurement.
{"material": "amorphous SiO₂/largely crystalline HfO₂ with an oxide layer of 75% Mg and 25% B", "family": "dipole layers between amorphous silica and largely crystalline hafnia", "design": {"dopant": "Mg", "codopant": "B", "share": 25}, "added_cations_1e14_per_cm2": {"B": 1.81, "Mg": 5.44}, "method": "Learned potentials made this structure. NEP89 quenched the two films, and PET-MAD relaxed them, and then, with every mass set to 25 u, melted the middle of the stack at 5000 K, held it at 3200 K for 4.5 ps, cooled it to 1400 K in 9 ps and then to 100 K, and relaxed it. r²SCAN at 500 eV (PAW, Γ point, dipole correction) then relaxed it for up to 12 steps, towards 0.12 eV/Å. Atoms tagged 0 stayed where the potentials put them, and those tagged 2 moved as one body. The undoped stacks' and crystalline oxides' values were calculated beforehand in the DFT code, with the same PAW files. A threshold shift is the vacuum step of a blank, which is the same stack with a layer of HfO₂, less this stack's.", "check_against_measurements": "This method missed its check: for six elements, differences between mean shifts were 0.32 V off, where 0.25 was allowed and predicting no change gives 0.44. That supports a large change's direction, and not its size. The other quantities are unchecked.", "limits": "There is no silicon channel, gate metal or fixed charge, and the layer was put at the interface by hand. The potentials have no explicit long-range electrostatics. PET-MAD's energies favour large dipoles more than r²SCAN's do, so it probably exaggerates differences between layers. The slab's free faces can set its gap. The melt's height is fixed by an assumed volume for each oxide, which the added thickness mostly repeats.", "note": "This is one small glass. Its step scatters from glass to glass by 0.6 to 1.2 V, depending on the layer, so only the mean of many is a prediction. A state's shares are as the DFT code divides it among the atoms, and another division would give other shares.", "zero_of_the_shifts": "The blank only adds HfO₂ to HfO₂, which should shift nothing, yet its vacuum step lies 0.26 ± 0.05 V from that of the stack with no layer, for an unknown cause. So the zero of these shifts is unsure by about that much, and those from the blank were mostly more negative than the measured ones. This layer's mean shift is negative from the blank and positive from the stack with no layer, so the calculation doesn't show which way it moves a threshold.", "threshold_shift_of_all_cells_V": {"mean": -0.248, "standard_error": 0.075, "cells": 127, "mean_from_the_stack_with_no_layer": 0.017}, "r2SCAN": {"vacuum_step_hafnia_less_silica_eV": 0.416, "slab_gap_eV": 3.225, "highest_filled_state_shares": {"O": 0.95, "Si": 0.0, "Hf": 0.05, "B": 0.0, "Mg": 0.0}, "lowest_empty_state_shares": {"O": 0.6, "Si": 0.38, "Hf": 0.0, "B": 0.0, "Mg": 0.02}, "threshold_shift_V": -1.382, "largest_force_left_eV_per_angstrom": 0.099, "dopants": {"B": {"effective_coordination_number": 2.99, "oxygen_bond_angstrom": 1.371, "share_of_its_oxygens_on_Si": 0.67, "share_of_its_oxygens_on_Hf": 0.33}, "Mg": {"effective_coordination_number": 4.18, "oxygen_bond_angstrom": 1.996, "share_of_its_oxygens_on_Si": 0.5, "share_of_its_oxygens_on_Hf": 0.59}}, "Si_O_Si_bridges": 41, "oxygens_on_one_Si": 14, "O_O_bonds": 0}, "HSE06_on_that_structure": {"vacuum_step_hafnia_less_silica_eV": 0.43, "slab_gap_eV": 4.207}, "structure_from_the_learned_potentials": {"cell_angstrom": [10.5, 10.5, 28.0], "elements": "O Si Si Si O O O Si O O O O O O O Si O O Si Si O O Si O O Si O O Si O Si O Si O Si O O O Si O O O O O Si Si O O O Si O O O O Si O O Si O O O O O Si O Si O Si Si Si O O O O Hf O O O Hf Hf O Hf O Hf Hf O O Hf O O O O Hf O O O O Hf Hf O O O Hf O O Hf O O O O Hf O Hf Hf O O Hf Hf Hf O O O O O O O O O Hf O O Hf Hf Hf Hf O O O O Hf O O O O O B O Mg O Mg O O Mg Mg O O O B Mg O Mg", "tags": "00010101100101010011101101110001011110000001000010010101011110101100010112121211111222221212111212222222112122211212121121221211112122121122211111111111111111111", "positions_angstrom": [[7.743, 0.365, 5.55], [9.655, 6.299, 8.169], [7.18, 1.645, 6.425], [8.842, 5.734, 11.075], [1.966, 5.513, 5.752], [2.89, 4.032, 9.694], [10.245, 7.582, 7.384], [3.28, 9.756, 10.196], [0.094, 0.443, 11.097], [6.762, 8.245, 5.356], [7.498, 1.3, 8.003], [9.06, 2.053, 9.748], [8.402, 5.485, 7.518], [2.606, 6.998, 11.585], [0.429, 5.288, 8.091], [6.466, 6.625, 12.968], [3.124, 0.401, 6.777], [3.268, 7.054, 7.515], [4.223, 8.807, 15.666], [2.247, 3.461, 11.063], [7.781, 6.518, 12.038], [9.973, 4.476, 5.799], [4.057, 7.027, 10.982], [4.545, 0.482, 10.499], [5.882, 6.712, 7.343], [0.653, 5.252, 12.975], [0.63, 9.45, 13.411], [7.084, 10.024, 10.109], [1.796, 0.036, 7.647], [5.55, 1.588, 6.226], [4.544, 6.226, 8.101], [4.303, 8.551, 10.417], [3.195, 3.532, 8.193], [9.093, 6.527, 9.674], [7.713, 2.893, 10.251], [6.41, 8.042, 13.783], [8.38, 4.176, 11.023], [1.057, 1.199, 8.541], [6.973, 10.341, 8.552], [4.412, 6.795, 5.216], [4.245, 4.676, 7.719], [9.366, 8.758, 5.364], [4.045, 2.17, 8.302], [5.118, 6.569, 12.124], [7.913, 9.271, 5.945], [8.308, 4.665, 6.121], [7.144, 5.593, 5.318], [2.264, 9.379, 8.692], [3.497, 2.65, 11.664], [2.872, 6.86, 5.937], [5.365, 10.351, 8.194], [4.581, 6.2, 9.697], [7.734, 9.245, 7.594], [2.369, 9.989, 11.542], [6.051, 6.814, 5.731], [0.862, 2.833, 10.585], [7.751, 3.126, 6.095], [1.08, 0.188, 12.403], [6.129, 10.045, 12.54], [6.723, 1.814, 11.253], [1.061, 6.43, 13.991], [1.903, 3.441, 7.181], [10.3, 5.836, 11.753], [0.908, 4.65, 6.658], [1.896, 4.384, 12.368], [6.092, 0.293, 11.148], [0.64, 10.018, 6.676], [0.274, 8.526, 6.184], [4.538, 0.976, 7.344], [0.11, 1.576, 9.913], [1.712, 7.989, 5.546], [1.413, 1.494, 13.302], [1.05, 0.314, 19.12], [2.283, 5.751, 20.962], [2.207, 0.626, 17.5], [10.256, 2.256, 20.756], [9.038, 0.612, 18.659], [2.284, 9.252, 20.965], [4.976, 2.151, 18.628], [2.962, 5.746, 18.911], [10.156, 4.323, 13.88], [10.178, 5.76, 18.65], [0.578, 9.516, 16.77], [3.75, 9.25, 22.363], [6.414, 0.507, 21.261], [7.53, 2.258, 20.963], [5.002, 5.756, 20.778], [6.414, 7.505, 21.261], [3.628, 0.517, 18.96], [5.045, 0.504, 22.735], [3.705, 7.559, 18.976], [7.86, 4.007, 22.779], [9.809, 9.473, 15.223], [3.642, 1.98, 16.899], [2.89, 5.733, 16.892], [7.527, 9.257, 20.966], [3.446, 9.643, 16.823], [3.75, 2.25, 22.363], [9.007, 2.256, 22.343], [10.299, 7.506, 22.71], [7.858, 0.508, 22.778], [10.255, 5.755, 20.756], [3.749, 5.75, 22.36], [5.002, 9.256, 20.779], [7.831, 5.874, 16.776], [0.033, 2.554, 15.195], [2.602, 7.5, 22.779], [9.536, 0.864, 14.826], [2.602, 4.001, 22.778], [5.045, 7.502, 22.736], [1.17, 0.501, 21.244], [8.234, 9.477, 16.696], [9.275, 5.655, 15.307], [1.17, 4.0, 21.241], [5.441, 8.268, 16.635], [2.601, 0.5, 22.784], [7.381, 3.907, 17.436], [9.007, 5.754, 22.343], [3.548, 3.924, 16.336], [3.878, 3.971, 18.439], [10.3, 4.002, 22.711], [9.078, 7.61, 18.503], [10.297, 0.505, 22.711], [5.045, 4.004, 22.737], [1.144, 7.17, 19.11], [5.003, 2.257, 20.78], [0.684, 1.964, 17.004], [6.347, 3.782, 19.131], [4.698, 9.178, 18.7], [0.156, 5.912, 16.627], [2.284, 2.249, 20.965], [7.37, 7.741, 17.332], [1.169, 7.502, 21.241], [9.006, 9.255, 22.343], [10.033, 9.465, 18.627], [7.529, 5.756, 20.964], [8.912, 3.599, 15.913], [1.213, 4.418, 19.103], [7.86, 7.505, 22.778], [6.414, 4.006, 21.262], [10.255, 9.255, 20.756], [6.135, 0.358, 19.051], [1.96, 3.434, 15.17], [6.491, 2.127, 17.152], [6.501, 5.41, 14.081], [5.548, 4.664, 14.804], [4.421, 4.063, 14.317], [2.914, 2.905, 13.543], [6.402, 7.909, 19.021], [1.768, 6.768, 15.798], [9.071, 4.025, 18.558], [5.648, 4.538, 16.169], [4.932, 2.664, 10.303], [7.467, 0.558, 17.618], [9.054, 7.603, 14.927], [3.125, 7.917, 14.886], [4.937, 9.758, 14.522], [5.824, 9.272, 13.616], [2.025, 7.96, 13.136], [6.488, 3.41, 9.396], [10.134, 2.297, 18.75]]}, "structure_after_r2SCAN": {"cell_angstrom": [10.5, 10.5, 28.0], "elements": "O Si Si Si O O O Si O O O O O O O Si O O Si Si O O Si O O Si O O Si O Si O Si O Si O O O Si O O O O O Si Si O O O Si O O O O Si O O Si O O O O O Si O Si O Si Si Si O O O O Hf O O O Hf Hf O Hf O Hf Hf O O Hf O O O O Hf O O O O Hf Hf O O O Hf O O Hf O O O O Hf O Hf Hf O O Hf Hf Hf O O O O O O O O O Hf O O Hf Hf Hf Hf O O O O Hf O O O O O B O Mg O Mg O O Mg Mg O O O B Mg O Mg", "tags": "00010101100101010011101101110001011110000001000010010101011110101100010112121211111222221212111212222222112122211212121121221211112122121122211111111111111111111", "positions_angstrom": [[7.743, 0.365, 5.55], [9.655, 6.299, 8.169], [7.18, 1.645, 6.425], [8.939, 5.699, 11.059], [1.966, 5.513, 5.752], [2.836, 4.061, 9.658], [10.245, 7.582, 7.384], [3.341, 9.726, 10.157], [0.127, 0.358, 11.077], [6.762, 8.245, 5.356], [7.498, 1.3, 8.003], [9.089, 2.006, 9.751], [8.402, 5.485, 7.518], [2.715, 6.954, 11.559], [0.429, 5.288, 8.091], [6.598, 6.601, 12.947], [3.124, 0.401, 6.777], [3.268, 7.054, 7.515], [4.391, 8.558, 15.587], [2.283, 3.409, 11.018], [7.925, 6.491, 12.039], [9.973, 4.476, 5.799], [4.158, 7.014, 10.954], [4.624, 0.439, 10.496], [5.882, 6.712, 7.343], [0.752, 5.15, 12.908], [0.765, 9.3, 13.33], [7.133, 10.013, 10.096], [1.796, 0.036, 7.647], [5.55, 1.588, 6.226], [4.544, 6.226, 8.101], [4.36, 8.513, 10.309], [3.195, 3.532, 8.193], [9.122, 6.533, 9.67], [7.762, 2.87, 10.247], [6.594, 8.025, 13.738], [8.436, 4.157, 10.991], [1.057, 1.199, 8.541], [6.973, 10.341, 8.552], [4.412, 6.795, 5.216], [4.245, 4.676, 7.719], [9.366, 8.758, 5.364], [4.045, 2.17, 8.302], [5.271, 6.642, 12.063], [7.913, 9.271, 5.945], [8.308, 4.665, 6.121], [7.144, 5.593, 5.318], [2.264, 9.379, 8.692], [3.534, 2.56, 11.544], [2.872, 6.86, 5.937], [5.365, 10.351, 8.194], [4.647, 6.147, 9.685], [7.734, 9.245, 7.594], [2.447, 9.975, 11.481], [6.051, 6.814, 5.731], [0.878, 2.776, 10.615], [7.751, 3.126, 6.095], [1.142, 0.072, 12.358], [6.229, 10.044, 12.546], [6.78, 1.802, 11.25], [1.132, 6.307, 13.953], [1.903, 3.441, 7.181], [10.428, 5.744, 11.664], [0.908, 4.65, 6.658], [2.032, 4.334, 12.324], [6.158, 0.276, 11.156], [0.64, 10.018, 6.676], [0.274, 8.526, 6.184], [4.538, 0.976, 7.344], [0.132, 1.525, 9.935], [1.712, 7.989, 5.546], [1.478, 1.384, 13.251], [1.286, 0.02, 18.985], [2.526, 5.466, 20.83], [2.419, 0.371, 17.375], [10.499, 1.971, 20.623], [9.271, 0.377, 18.544], [2.527, 8.967, 20.833], [5.184, 1.891, 18.498], [3.197, 5.494, 18.797], [10.28, 4.152, 13.742], [10.396, 5.475, 18.547], [0.754, 9.233, 16.623], [3.992, 8.965, 22.23], [6.657, 0.222, 21.128], [7.772, 1.974, 20.831], [5.244, 5.472, 20.646], [6.657, 7.22, 21.129], [3.848, 0.278, 18.826], [5.287, 0.219, 22.603], [3.962, 7.287, 18.869], [8.103, 3.722, 22.647], [9.925, 9.258, 15.146], [3.83, 1.723, 16.738], [3.107, 5.5, 16.78], [7.769, 8.972, 20.833], [3.583, 9.328, 16.755], [3.992, 1.965, 22.23], [9.249, 1.971, 22.211], [10.541, 7.221, 22.578], [8.101, 0.223, 22.646], [10.498, 5.47, 20.623], [3.991, 5.466, 22.228], [5.244, 8.971, 20.647], [7.986, 5.616, 16.666], [0.203, 2.322, 15.07], [2.844, 7.215, 22.646], [9.667, 0.643, 14.712], [2.844, 3.716, 22.646], [5.288, 7.217, 22.603], [1.412, 0.216, 21.111], [8.425, 9.264, 16.617], [9.446, 5.435, 15.229], [1.412, 3.716, 21.108], [5.653, 8.049, 16.498], [2.844, 0.215, 22.651], [7.574, 3.649, 17.301], [9.249, 5.47, 22.211], [3.734, 3.684, 16.225], [4.085, 3.694, 18.304], [10.543, 3.717, 22.579], [9.314, 7.348, 18.357], [10.54, 0.22, 22.579], [5.288, 3.719, 22.604], [1.402, 6.857, 18.967], [5.245, 1.972, 20.647], [0.869, 1.676, 16.843], [6.564, 3.516, 18.998], [4.92, 8.923, 18.593], [0.343, 5.658, 16.526], [2.527, 1.964, 20.832], [7.597, 7.498, 17.214], [1.412, 7.217, 21.108], [9.248, 8.97, 22.211], [10.242, 9.22, 18.509], [7.771, 5.471, 20.831], [9.09, 3.364, 15.776], [1.429, 4.122, 18.965], [8.102, 7.22, 22.645], [6.657, 3.721, 21.129], [10.497, 8.97, 20.623], [6.357, 0.086, 18.922], [2.107, 3.269, 15.084], [6.686, 1.872, 17.012], [6.577, 5.342, 13.986], [5.677, 4.503, 14.669], [4.556, 3.922, 14.15], [3.038, 2.782, 13.452], [6.634, 7.646, 18.887], [1.939, 6.562, 15.762], [9.276, 3.758, 18.413], [5.833, 4.254, 16.01], [5.01, 2.613, 10.275], [7.685, 0.333, 17.524], [9.156, 7.381, 14.875], [3.321, 7.656, 14.789], [4.993, 9.618, 14.469], [5.934, 9.215, 13.586], [2.142, 7.822, 13.149], [6.545, 3.373, 9.368], [10.361, 2.064, 18.621]]}, "run_times": ["melt and quench of 2 cells with the learned potential PET-MAD, 64 runs (161 atoms): 2,740 to 5,607 s each on 4 vCPUs (AMD EPYC, Intel Xeon).", "r²SCAN relaxation, 128 runs (161 atoms): 110 to 922 s each on 16 vCPUs (AMD EPYC, Intel Xeon).", "HSE06 single point, 4 runs (161 atoms): 529 to 701 s each on 16 vCPUs (AMD EPYC, Intel Xeon)."]}